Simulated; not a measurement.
{"property": "core-level binding energies and their shifts (XPS)", "surface": "bare α-Al₂O₃(0001)", "species": "SiHCl3 (trichlorosilane), adsorbed whole. Its Si is bonded to 1 O of the surface; 1 of its Cl is bonded to 1 Al of the surface; its H is bonded to 1 Al of the surface. Within the slab 1 Al–O bond opened.", "structure_from": "r²SCAN+rVV10 in our DFT code relaxed it, after a search with a learned potential. It's the lowest structure found in which the adsorbate stays whole, but the search also met a lower product of a reaction. In that functional it lies at -1.39 eV from the clean slab and the free adsorbate.", "series": ["Core levels after adsorption of the chlorosilanes on bare α-Al₂O₃(0001), changing the number of Cl", "Core levels after adsorption of SiHCl3 on bare oxides, changing the oxide", "Core levels after adsorption of SiHCl3 on α-Al₂O₃(0001), changing how the surface is ended"], "slab": "The slab was cut from the bulk crystal, with 4 Al–O₃–Al layers, of which the lowest is held. Its back is bare and relaxed. Here its cell has 56 Al, 84 O, Si, H and 3 Cl in all, on 1.37 nm², which makes 0.73 of the added species per nm².", "definition": "A binding energy is the energy that takes one electron out of that atom's core shell, with the other electrons relaxed and the nuclei held, as in the main line of an X-ray photoelectron spectrum (XPS). It counts from the clean face's vacuum level, with the substrate's own lines held where they are on the clean face, as spectra are aligned in practice. A measured spectrum counts from the sample's Fermi level, and so lies several eV lower, so it's the distances between the lines here, the substrate's included, that compare with one. A shift is this line less the other, so that a positive one is a higher binding energy. Its initial-state part is the change in the depth of the shell's Kohn–Sham level without a hole, and its final-state part is the rest, which is negative where the hole is better screened. Satellites, multiplets and vibrations are left out.", "method": "Plane-wave PAW DFT in VASP 6.6.1, in r²SCAN, HSE06 and PBEsol, all on that one structure, with a cutoff of 450 eV, real-space projectors, Gaussian smearing of 0.05 eV, the Γ point, and the Coulomb kernel cut off across the vacuum. The PAW files are Al_GW, O, Si_GW, H and Cl_GW. Each energy is the difference of two self-consistent total energies, with and without the hole (ΔSCF). The hole is spherical and has no spin, and the rest of the core is frozen. The runs have no spin. The electron leaves the slab. Our own classical correction turns the thin slab, with a hole in every cell, into a thick solid with one hole. It treats the hole as a charge in a layered dielectric (after Komsa and Pasquarello, Phys. Rev. Lett. 110, 095505, 2013), whose permittivity is the slab's own answer to a field in r²SCAN. With a hole the bands' fillings are held, with few or no empty bands, so VASP's warnings of too few bands and of their order are expected. The energy is minimised until a step gains under 3 meV, or for at most 16 steps (twice, if those still gain over 30), in PBEsol from the ground state's orbitals, and then in each other functional from the last one's. That aims at the state which grows out of the ground state, though where the hole pulls an empty level down, electrons can drift into it. Charges are Bader's, from critic2, and count the hole's own. They're only a rough guide to a shift, since a hole makes its atom's basin swell, and the border between two atoms of one element moves easily. So a species' gain of Bader electrons overstates what the hole draws from the slab, most of all where its atom is bonded to the surface. A bond here is a distance within about 0.4 Å of the sum of two covalent radii.", "scale": "The calculation gives only differences, so each functional is made to match one measured line of each element, which no shift depends on: Si 2p3/2 at 107.1 eV in SiH4 gas (our estimate from the 107.3 eV that Ozaki et al., 2016 give for Si 2p, which we take for the doublet's centre); Cl 2p3/2 at 207.39 eV in HCl gas (as given by Beach, 1985); O 1s at 539.9 eV in H2O gas (as given by Ozaki et al., 2016); Al 2p3/2 at 72.7 eV from the Fermi level in aluminium (as given by Preobrajenski et al., 2021), with HSE06 made to match r²SCAN on AlCl3 gas instead. ", "known_errors": "Our lab check was on OH, water and small molecules on oxides, half of them on TiO₂. r²SCAN missed 14 measured shifts between two lines of one element in one sample by 0.30 eV on average, or 11% of their mean size (HSE06 by 0.31 eV and PBEsol by 0.29 eV), and by 1.1 at most, and had the right sign in 14 of the 14 of 0.2 eV or more. It missed 4 distances between lines of unlike elements by 0.34 eV on average, or 0.16% (HSE06 by 0.26 eV and PBEsol by 0.53 eV), and by 0.5 at most. That met our own marks. It had no case like this one, with such a species on this sort of substrate, so these values' errors may be larger. The scale of Al is set in a metallic crystal, and carries over to other materials less well. On such scales r²SCAN's binding energies of gases were off from measurements by -0.1 to +0.1 eV for Sn, -1.2 to -0.3 eV for Ti, -1.1 to -0.3 eV for Cr, +0.3 to +0.4 eV for Fe and +0.2 to +0.9 eV for Co (at most 0.3%), and no other element was tested. A distance between such a line and another element's has that error too, and shifts between like compounds should be surer. On the molecules by which we chose the PAW files, r²SCAN's shifts differed on average from those of all-electron PySCF, whose whole core relaxes, by 0.18 eV for Si (7%; 6 molecules; 0.11 eV in the final-state part alone), 0.09 eV for Cl (3%; 7 molecules; 0.03 eV in the final-state part alone), 0.03 eV for O (2%; 8 molecules; 0.05 eV in the final-state part alone) and 0.15 eV for Al (6%; 6 molecules; 0.09 eV in the final-state part alone). In tests on a few insulators and semiconductors, a line moved by 0.03 eV on average and 0.16 at most with the holes twice as far apart, at the same coverage (21 holes, in PBEsol); by 0.03 eV on average and 0.10 at most with a thicker slab (9 holes, in PBEsol); by 0.01 eV on average and 0.08 at most with a finer k-mesh (15 holes, in PBEsol); by 0.03 eV on average and 0.13 at most with a cutoff of 600 eV and exact projectors (9 holes, in r²SCAN). Between our thin slabs of one compound, the distance of the substrate's own lines from each other varies by up to about 0.4 eV (0.7 in SrTiO₃). No shift of a surface species from a free molecule was checked against measurements, and such a one also has the error of the face's vacuum level. The lines are for this coverage, and include the field of the species in the other cells. In three PBEsol tests outside metals, a quarter of the coverage moved a line by 0.14 to 0.37 eV, or 14 to 27% of the species' change to the vacuum level. A line also depends on its structure: bonds 0.02 Å shorter moved one molecule's Hf 4f by 0.22 eV.", "substrate": {"about": "Its own lines are of a hole on one atom near the clean slab's middle, which is only 3 Å under its outermost atoms, moved by their initial-state shifts to the mean of that element's atoms there.", "binding_energy_eV": {"Al 2p3/2": {"r²SCAN": 78.69, "HSE06": 78.57, "PBEsol": 78.47}, "O 1s": {"r²SCAN": 535.34, "HSE06": 535.24, "PBEsol": 535.46}}, "electronic_permittivity_in_the_slab's_middle_in_r²SCAN": 3.2, "change_of_the_vacuum_level_from_the_clean_face's_in_r²SCAN_eV": 0.32}, "lines": [{"line": "Si 2p3/2", "atom": "Si1", "which_is": "Si in SiHCl3, bonded to H and 3 Cl, and to O of the surface", "atoms_like_it_with_itself": 1, "bond_lengths_ang": {"H": [1.66], "Cl": [2.05, 2.06, 2.36], "surface O": [1.67]}, "height_over_the_clean_face's_outermost_heavy_atom_ang": 2.1, "binding_energy_eV": {"r²SCAN": 108.79, "HSE06": 108.88, "PBEsol": 108.55}, "shifts": [{"from": "free SiHCl3's Si bonded to H and 3 Cl", "eV": {"r²SCAN": -0.76, "HSE06": -0.73, "PBEsol": -0.83}, "initial-state_part_in_r²SCAN_eV": 0.44, "final-state_part_in_r²SCAN_eV": -1.2}], "in_r²SCAN": {"bader_charge_without_and_with_the_hole_e": [2.93, 2.37], "species'_gain_of_bader_electrons_with_the_hole": 0.31, "correction_for_the_hole's_images_already_included_eV": 2.49}}, {"line": "Cl 2p3/2", "atom": "Cl2", "which_is": "Cl in SiHCl3, bonded to Si, and to Al of the surface", "atoms_like_it_with_itself": 1, "bond_lengths_ang": {"Si": [2.36], "surface Al": [2.24]}, "height_over_the_clean_face's_outermost_heavy_atom_ang": 2.4, "binding_energy_eV": {"r²SCAN": 204.94, "HSE06": 204.92, "PBEsol": 204.94}, "shifts": [{"from": "free SiHCl3's Cl bonded to Si", "eV": {"r²SCAN": -1.66, "HSE06": -1.68, "PBEsol": -1.65}, "initial-state_part_in_r²SCAN_eV": -0.45, "final-state_part_in_r²SCAN_eV": -1.21}], "in_r²SCAN": {"bader_charge_without_and_with_the_hole_e": [-0.77, -0.02], "species'_gain_of_bader_electrons_with_the_hole": 0.15, "correction_for_the_hole's_images_already_included_eV": 2.5}}, {"line": "Cl 2p3/2", "atom": "Cl3", "which_is": "Cl in SiHCl3, bonded to Si", "atoms_like_it_with_itself": 2, "bond_lengths_ang": {"Si": [2.05]}, "height_over_the_clean_face's_outermost_heavy_atom_ang": 3.2, "binding_energy_eV": {"r²SCAN": 205.08, "HSE06": 205.08, "PBEsol": 205.06}, "shifts": [{"from": "free SiHCl3's Cl bonded to Si", "eV": {"r²SCAN": -1.52, "HSE06": -1.52, "PBEsol": -1.53}, "initial-state_part_in_r²SCAN_eV": -0.47, "final-state_part_in_r²SCAN_eV": -1.05}], "in_r²SCAN": {"bader_charge_without_and_with_the_hole_e": [-0.72, 0.03], "species'_gain_of_bader_electrons_with_the_hole": 0.14, "correction_for_the_hole's_images_already_included_eV": 2.58}}, {"line": "O 1s", "atom": "O4", "which_is": "surface O bonded to 2 Al, and to Si of the species", "atoms_like_it_with_itself": 1, "bond_lengths_ang": {"Al": [1.84, 2.05], "species Si": [1.67]}, "height_over_the_clean_face's_outermost_heavy_atom_ang": 0.4, "binding_energy_eV": {"r²SCAN": 537.25, "HSE06": 537.17, "PBEsol": 537.26}, "shifts": [{"from": "the substrate's own line", "eV": {"r²SCAN": 1.91, "HSE06": 1.93, "PBEsol": 1.8}, "initial-state_part_in_r²SCAN_eV": 1.86, "final-state_part_in_r²SCAN_eV": 0.05}], "in_r²SCAN": {"bader_charge_without_and_with_the_hole_e": [-1.65, -0.96], "correction_for_the_hole's_images_already_included_eV": 2.34}}, {"line": "Al 2p3/2", "atom": "Al5", "which_is": "surface Al bonded to 3 O, and to Cl of the species", "atoms_like_it_with_itself": 1, "bond_lengths_ang": {"O": [1.72, 1.72, 1.73], "species Cl": [2.24]}, "height_over_the_clean_face's_outermost_heavy_atom_ang": 0.3, "binding_energy_eV": {"r²SCAN": 78.53, "HSE06": 78.47, "PBEsol": 78.4}, "shifts": [{"from": "the substrate's own line", "eV": {"r²SCAN": -0.16, "HSE06": -0.1, "PBEsol": -0.07}, "initial-state_part_in_r²SCAN_eV": -0.44, "final-state_part_in_r²SCAN_eV": 0.28}], "in_r²SCAN": {"bader_charge_without_and_with_the_hole_e": [2.46, 2.9], "correction_for_the_hole's_images_already_included_eV": 2.27}}, {"line": "Al 2p3/2", "atom": "Al6", "which_is": "surface Al bonded to 3 O and H", "atoms_like_it_with_itself": 1, "bond_lengths_ang": {"O": [1.69, 1.69, 1.84], "H": [1.69]}, "height_over_the_clean_face's_outermost_heavy_atom_ang": 0.4, "binding_energy_eV": {"r²SCAN": 79.02, "HSE06": 78.98, "PBEsol": 78.87}, "shifts": [{"from": "the substrate's own line", "eV": {"r²SCAN": 0.33, "HSE06": 0.4, "PBEsol": 0.39}, "initial-state_part_in_r²SCAN_eV": 0.13, "final-state_part_in_r²SCAN_eV": 0.2}], "in_r²SCAN": {"bader_charge_without_and_with_the_hole_e": [2.45, 2.83], "correction_for_the_hole's_images_already_included_eV": 2.29}}, {"line": "Al 2p3/2", "atom": "Al7", "which_is": "surface Al bonded to 5 O", "atoms_like_it_with_itself": 1, "bond_lengths_ang": {"O": [1.81, 1.85, 1.86, 1.87, 1.89]}, "height_over_the_clean_face's_outermost_heavy_atom_ang": -1.5, "binding_energy_eV": {"r²SCAN": 78.91, "HSE06": 78.81, "PBEsol": 78.71}, "shifts": [{"from": "the substrate's own line", "eV": {"r²SCAN": 0.22, "HSE06": 0.24, "PBEsol": 0.23}, "initial-state_part_in_r²SCAN_eV": 0.09, "final-state_part_in_r²SCAN_eV": 0.13}], "in_r²SCAN": {"bader_charge_without_and_with_the_hole_e": [2.5, 2.96], "correction_for_the_hole's_images_already_included_eV": 2.13}}], "agreement_of_the_functionals": {"shifts_whose_sign_they_agree_on": 6, "shifts_whose_sign_they_disagree_on": 0, "other_shifts_within_0.1_eV_of_zero_in_one_or_more": 1, "their_mean_span": "0.07 eV, or 7% of the shifts' mean size"}, "clean_face's_top_atoms'_binding_energies_in_r²SCAN_eV": ["Al bonded to 3 O, 0.0 Å deep: 79.04", "O bonded to 3 Al, 0.1 Å deep: 535.48", "Al bonded to 6 O, 1.0 Å deep: 78.19", "Al bonded to 6 O, 1.3 Å deep: 78.65"], "structure": {"about": "In Å, with z along the outward normal. The atoms with lines are numbered, and the rest of the species and the slab's nearest atoms follow.", "cell_ang": [[12.576, 0.0, 0.0], [-6.288, 10.891, 0.0], [0.0, 0.0, 20.0]], "atoms": ["Si1 0.00 0.00 0.00", "Cl2 -0.43 2.29 0.37", "Cl3 -1.66 -0.45 1.11", "O4 -0.09 -0.12 -1.66", "Al5 -0.55 2.92 -1.78", "Al6 0.33 -1.91 -1.65", "Al7 1.32 0.95 -3.53", "H 0.35 -1.62 0.02", "Cl 1.80 0.25 0.96", "O 1.87 -2.31 -2.24", "O -0.98 -2.81 -2.21", "O -0.83 4.55 -2.22", "O -1.84 1.88 -2.27", "O 0.97 2.31 -2.33", "O 2.46 2.04 -4.42", "O -0.33 1.26 -4.34", "O 1.61 -0.70 -4.35", "O 2.57 0.33 -2.26", "Al -1.49 0.36 -3.07", "O -2.60 -0.76 -2.20", "Al 2.11 3.48 -3.09", "Al 2.99 -1.21 -3.09", "O 0.94 -4.73 -2.19", "Al -0.57 -4.32 -3.09", "O -1.14 -1.09 -4.27", "Al 3.89 1.37 -2.04", "Al -2.35 5.00 -3.06", "O -2.08 3.57 -4.38", "O 0.55 -3.37 -4.37", "O 0.75 3.95 -4.38", "O 1.72 4.98 -2.19", "Al 2.12 -3.81 -3.37", "O -3.49 3.90 -2.20"]}, "run_times": ["the ground state of a slab in VASP, in PBEsol and then r²SCAN and then HSE06, with its answer to a field (145 atoms): 1,810 s on 16 vCPUs (AMD EPYC).", "a core hole of a slab in VASP, in PBEsol and then r²SCAN and then HSE06, 7 runs (145 atoms): 801 to 1,295 s each on 16 vCPUs (AMD EPYC, Intel Xeon)."]}